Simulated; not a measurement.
{"formula": "V3Mn3Si2", "space_group": "R32", "property": "magnetic ordering temperature, exchange couplings and magnons", "method": {"name": "r²SCAN linear response, with a classical Monte Carlo", "program": "The DFT code and UppASD 6.0.2"}, "notes": ["The spins are turned slightly, with all the electrons free to relax, and the energy is mapped on E = −Σ J e·e over pairs of unit vectors, so a positive J favours parallel spins.", "The model leaves out anisotropy, which can hold a collinear order against a small gain.", "The Curie–Weiss temperature is much rougher than an ordering temperature, and can have the wrong sign where couplings compete.", "A coupling's neighbours are the number of such pairs that an atom of its first site has, on average.", "The remaining notes are on the crystal's structure and ground state.", "r²SCAN can give a metal moments that are too large, or that the real one lacks, and can choose the wrong order."], "caution": "Some of these results are doubtful; see the notes after them.", "structure": {"cell": {"a": 6.486, "c": 7.91}, "sites": [["V", "9d", 0.7513, 0, 0], ["Mn", "9e", 0.2537, 0, 0.5], ["Si", "6c", 0, 0, 0.2544]], "relaxed_in": "r²SCAN", "starting_structure": "a calculated one, made by putting other elements into a structure from the Materials Project or the Crystallography Open Database and relaxing it with the learned potential PET-OMat"}, "values": {"curie_temperature_K": null, "mean_field_temperature_K": null, "curie_weiss_temperature_K": -1480, "model_keeps_the_order": false, "magnon_bandwidth_meV": null, "mean_spins_with_what_they_induce_μB": {"V": 0.83, "Mn": 1.7}, "chief_couplings": [{"pair": "V–Mn", "distance_Å": 2.29, "neighbours": 2, "spins": "opposed", "J_meV": -83.6}, {"pair": "V–Mn", "distance_Å": 2.78, "neighbours": 2, "spins": "opposed", "J_meV": -20.0}, {"pair": "V–Mn", "distance_Å": 2.82, "neighbours": 2, "spins": "opposed", "J_meV": -18.4}, {"pair": "V–Mn", "distance_Å": 4.27, "neighbours": 6, "spins": "opposed", "J_meV": -6.9}, {"pair": "Mn–Mn", "distance_Å": 2.78, "neighbours": 2, "spins": "parallel", "J_meV": -26.9}, {"pair": "Mn–Mn", "distance_Å": 2.85, "neighbours": 2, "spins": "parallel", "J_meV": 8.0}, {"pair": "Mn–Mn", "distance_Å": 4.26, "neighbours": 4, "spins": "parallel", "J_meV": -12.9}, {"pair": "V–V", "distance_Å": 2.8, "neighbours": 4, "spins": "parallel", "J_meV": -20.6}]}, "ground_state": {"method": "r²SCAN", "program": "dft", "energy_above_hull_meV_per_atom": 33, "magnetic_order": "ferrimagnetic"}, "notes_on_the_results": {"notes": ["In this calculation it is a metal.", "All of one atom's couplings add up to: V +206, Mn +152 meV. In such a sum each counts as positive where it favours this order. The model fades them out between 12 and 24 Å, and each sum is of the faded ones, though the chief couplings are given whole. Couplings that aren't listed change these sums markedly. In the model, parallel spins lie 304 meV per spin above this order, with the structure held.", "Cooled in UppASD, the model ends in a spiral or canted state, 14 meV per spin below this order. That gain is 13.4% of the cooled state's energy. In that state the V–Mn pairs at 2.78 Å that are opposed in this order have a mean cosine of +0.42, and the V–Mn pairs at 4.27 Å that are opposed in this order have a mean cosine of +0.19.", "In a classical Monte Carlo (UppASD) the cooled state orders at 352 K, against 810 K in mean field. Since that state isn't the collinear order that was calculated, neither of its temperatures is given as a value. Couplings from small turns may not hold so far from the calculated order, so they suggest only that turning some spins would lower it. Pairs with the small moments of V carry 72% of the couplings. Such moments change their size as they turn, which the model leaves out, so the temperatures are rough. In a ferrimagnet the Curie–Weiss temperature describes only the susceptibility far above the transition, and says little about the transition itself.", "The response is on a k-mesh of 1,024 points, with a smearing of 0.1 eV.", "A metal's distant couplings converge slowly. In our test on 142 metals of up to 16 atoms, by the force theorem, a k-mesh 1.5 times as fine, with the couplings faded out by 36 Å, changed the mean-field temperature by a median 1%. It changed those stiffnesses and magnon speeds that we would give as values by a median 3%, and one in ten by over 14%, and it reversed the order's stability against small turns in 9 of the metals."]}, "run_times": {"this_property": ["r²SCAN single point (8 atoms, 175 k-points, spin-polarised, light settings): 8 s on 4 vCPUs (AMD EPYC).", "r²SCAN single point with exchange couplings (8 atoms, 1,024 k-points, spin-polarised): 16 min on 8 vCPUs (Intel Xeon).", "UppASD, classical Heisenberg Monte Carlo temperature scan with the model's ground state (6 spins and 10,836 couplings per cell, supercells of some thousands of spins): 17 min on 4 vCPUs (AMD EPYC).", "Together these used 3.2 vCPU-hours."]}}